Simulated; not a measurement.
{"formula": "SrGeO3", "space_group": "P-1", "property": "Seebeck coefficient against doping and temperature", "of": {"carriers": "electrons"}, "method": {"name": "Boltzmann equation at a constant relaxation time, on r²SCAN's bands with spin–orbit coupling", "program": "The DFT code and BoltzTraP2 26.3.1", "known_error": "In our only tests with gaps over 1 eV in r²SCAN, on three oxides and TiCoSb, whose gaps reach 2.2 eV, it fell short of all 14 measured coefficients, typically by a third. Our checks add no k-points between the lines that a note describes, so a value can occasionally be off by several times what they show, above all where many bands cross near an edge, as in a supercell."}, "notes": ["Each mass is that of one parabolic band with as many electrons and the same conductivity or Seebeck coefficient.", "The values without an axis are for grains of all orientations side by side. In so low a symmetry the axes are the conductivity's principal ones, which are found anew at each doping and temperature.", "While one sign of carrier conducts, the coefficient depends on how the relaxation time changes with energy, and not on its length. The second set of values has scattering in proportion to the density of states, which in doped crystals missed measurements by more, nearly always falling short, and sometimes had the wrong sign.", "The highest power factor is sought among the dopings of 10¹⁷ to 10²¹ per cm³ that give the coefficient the carriers' own sign, and leave the Fermi level within 0.5 eV of the gap.", "Doping only moves the Fermi level in the static crystal's bands, which is crude at 10²¹ per cm³. Phonon drag and polarons are left out, and whether the crystal can be so doped or so heated isn't calculated.", "The remaining notes are on the crystal's structure and ground state.", "The gap in r²SCAN is typically 20 to 30% too narrow, by our tests."], "caution": "Some of these results are doubtful; see the notes after them.", "values": {"net_doping_per_cm3": [1e+18, 1e+19, 1e+20, 1e+21], "seebeck_coefficient_microvolt_per_K": {"300 K": [-385, -196, -60, null], "600 K": [-475, -280, -111, null], "900 K": [-529, -333, -152, null]}, "seebeck_coefficient_with_scattering_by_density_of_states_microvolt_per_K": {"300 K": [-340, -155, -37, null], "600 K": [-427, -234, -74, null], "900 K": [-478, -282, -108, null]}, "seebeck_coefficient_by_axis_microvolt_per_K": {"best conducting": {"300 K": [-385, -196, -60, null], "600 K": [-476, -281, -112, null], "900 K": [-529, -333, -152, null]}, "second": {"300 K": [-385, -196, -59, null], "600 K": [-475, -280, -111, null], "900 K": [-529, -333, -152, null]}, "third": {"300 K": [-385, -196, -60, null], "600 K": [-475, -280, -112, null], "900 K": [-529, -332, -151, null]}}, "conductivity_over_relaxation_time_1e18_per_ohm_m_s": {"300 K": [0.064, 0.64, 6.0, null], "600 K": [0.062, 0.62, 5.9, null], "900 K": [0.06, 0.6, 5.7, null]}, "conductivity_over_relaxation_time_by_axis_1e18_per_ohm_m_s": {"best conducting": {"300 K": [0.067, 0.66, 6.3, null], "600 K": [0.065, 0.64, 6.2, null], "900 K": [0.063, 0.62, 6.0, null]}, "second": {"300 K": [0.064, 0.64, 6.0, null], "600 K": [0.062, 0.62, 5.8, null], "900 K": [0.06, 0.59, 5.7, null]}, "third": {"300 K": [0.062, 0.61, 5.8, null], "600 K": [0.059, 0.59, 5.6, null], "900 K": [0.057, 0.57, 5.5, null]}}, "fermi_level_above_the_conduction_band_bottom_eV": {"300 K": [-0.05, 0.02, 0.17, null], "600 K": [-0.16, -0.03, 0.16, null], "900 K": [-0.28, -0.1, 0.14, null]}, "conductivity_mass_in_electron_masses": {"300 K": [0.44, 0.44, 0.47, null], "600 K": [0.45, 0.46, 0.48, null], "900 K": [0.47, 0.47, 0.49, null]}, "seebeck_mass_in_electron_masses": {"300 K": [0.43, 0.43, 0.44, null], "600 K": [0.43, 0.43, 0.44, null], "900 K": [0.44, 0.44, 0.45, null]}, "highest_power_factor_over_relaxation_time_1e10_W_per_m_K2_s": {"300 K": 2.7, "600 K": 7.4, "900 K": 13}, "doping_at_that_power_factor_per_cm3": {"300 K": 2e+19, "600 K": 7e+19, "900 K": 1e+20}, "seebeck_coefficient_at_that_power_factor_microvolt_per_K": {"300 K": -133, "600 K": -133, "900 K": -137}, "gap_of_these_bands_eV": 4.13}, "structure": {"cell": {"a": 8.664, "b": 9.956, "c": 11.178, "alpha": 73.93, "beta": 89.95, "gamma": 77.87}, "sites": [["Sr", "2i", 0.0681, 0.1484, 0.1562], ["Sr", "2i", 0.1011, 0.1488, 0.5155], ["Sr", "2i", 0.2483, 0.4979, 0.0105], ["Sr", "2i", 0.2486, 0.5023, 0.5087], ["Sr", "2i", 0.4153, 0.8501, 0.3371], ["Sr", "2i", 0.4237, 0.8425, 0.9858], ["Ge", "2i", 0.0032, 0.4952, 0.7507], ["Ge", "2i", 0.1056, 0.7909, 0.2165], ["Ge", "2i", 0.2406, 0.2034, 0.861], ["Ge", "2i", 0.2546, 0.7949, 0.7108], ["Ge", "2i", 0.4, 0.2037, 0.359], ["Ge", "2i", 0.4972, 0.5068, 0.7487], ["O", "2i", 0.0037, 0.5866, 0.86], ["O", "2i", 0.0426, 0.4141, 0.4035], ["O", "2i", 0.0774, 0.8963, 0.635], ["O", "2i", 0.0903, 0.1094, 0.8434], ["O", "2i", 0.1234, 0.6265, 0.178], ["O", "2i", 0.1308, 0.7631, 0.3757], ["O", "2i", 0.1849, 0.3684, 0.7403], ["O", "2i", 0.2308, 0.8965, 0.1409], ["O", "2i", 0.2436, 0.76, 0.8708], ["O", "2i", 0.2507, 0.2393, 0.0035], ["O", "2i", 0.2732, 0.1024, 0.3294], ["O", "2i", 0.3148, 0.6288, 0.6745], ["O", "2i", 0.3675, 0.2398, 0.5009], ["O", "2i", 0.3836, 0.3672, 0.2382], ["O", "2i", 0.4015, 0.8937, 0.6467], ["O", "2i", 0.42, 0.0971, 0.8444], ["O", "2i", 0.4539, 0.5865, 0.3588], ["O", "2i", 0.4949, 0.4154, 0.903]], "relaxed_in": "r²SCAN", "starting_structure": "a measured one from the Crystallography Open Database"}, "ground_state": {"method": "r²SCAN", "program": "dft", "energy_above_hull_meV_per_atom": 0, "magnetic_order": "none"}, "notes_on_the_results": {"notes": ["The bands have a gap of 4.13 eV, against a gap of 4.13 eV without spin–orbit coupling.", "Within 0.3 eV of their bottom, the conduction bands have minima at Γ (one valley).", "The sums count the calculated bands' states within 1.2 eV of the band edges, with BoltzTraP2's limit on the Fermi function's argument (fd._FD_XMAX) set to 60. For the second set, our script finds the mean squared velocity at each energy in bins of 0.005 meV, on up to eight randomly shifted k-meshes.", "BoltzTraP2 interpolated the bands from 568 k-points that symmetry leaves distinct, and misses further points near the edges by about 1 meV. The crystal's lattice planes lie up to 10.7 Å apart, so each k-point near a band edge was put on a line of 12 across the zone, at right angles to those planes. As a check, the sums were repeated with lines of half as many, and with a Fourier series that is smoother from one line to the next, each time with other random shifts. That changes the given tables of Seebeck coefficients and conductivities by 3% or less, with a coefficient's size taken as at least 86 μV/K and at most 500.", "A null Seebeck coefficient at one doping is where the Fermi level would lie over 0.5 eV beyond the gap, which wasn't calculated."]}, "run_times": {"this_property": ["r²SCAN+SOC single point with band energies, 4 runs (60 atoms, 12 k-points): from 2.7 min (bands at 62 k-points) to 8.2 min (bands at 64 k-points) on 16 vCPUs, summing to 17 min.", "r²SCAN+SOC single point with band energies, 5 runs (60 atoms, 12 k-points, bands at 78 k-points): 5.6 to 14 min each on 16 vCPUs (Intel Xeon), summing to 55 min.", "BoltzTraP2, band interpolation and Boltzmann transport, 3 runs (60 atoms, 49 bands): from 29 s to 36 s (both of those: 568 irreducible k-points) on 4 vCPUs (AMD EPYC), summing to 98 s.", "BoltzTraP2, band interpolation and search for valleys (60 atoms, 49 bands, 184 irreducible k-points): 3 s on 4 vCPUs (AMD EPYC).", "Together these used 19 vCPU-hours."]}}